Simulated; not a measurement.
{"formula": "Zr3Ru2", "space_group": "P4/mmm", "property": "Mössbauer parameters", "of": {"nucleus": "99Ru"}, "method": {"name": "r²SCAN", "program": "dft", "known_error": "In our tests its isomer shifts missed 11 measured ones by 0.06 mm/s on average, of a range of 1.9."}, "notes": ["The parameters are for atoms at rest. Velocities are for the γ ray of 89.4 keV. The coupling is eQVzz, for the excited level's tabulated quadrupole moment Q of +231 mb (Stone, IAEA, INDC(NDS)-0833, 2021). A site's number counts its element's sites in the structure's order.", "The isomer shift is against Ru metal, from the density at the nucleus by a straight line that is fitted to the measured shifts of 11 sites. Four of those are complex ions, which we calculated in salts of our own choice. We haven't compared this nucleus's calculated couplings with measured ones."], "structure": {"cell": {"a": 3.266, "c": 17.265}, "sites": [["Zr", "1a", 0, 0, 0], ["Zr", "1d", 0.5, 0.5, 0.5], ["Zr", "2g", 0, 0, 0.189], ["Zr", "2g", 0, 0, 0.3771], ["Ru", "2h", 0.5, 0.5, 0.0943], ["Ru", "2h", 0.5, 0.5, 0.2827]], "relaxed_in": "r²SCAN", "starting_structure": "a calculated one from the Alexandria database"}, "values": {"sites": {"Ru1": {"isomer_shift_mm_per_s": -0.05, "quadrupole_coupling_mm_per_s": -0.04, "Vzz_1e21_V_per_m2": -0.46, "asymmetry": 0, "Vzz_axis": "along c"}, "Ru2": {"isomer_shift_mm_per_s": -0.04, "quadrupole_coupling_mm_per_s": -0.04, "Vzz_1e21_V_per_m2": -0.47, "asymmetry": 0, "Vzz_axis": "along c"}}, "mean_isomer_shift_mm_per_s": -0.04}, "ground_state": {"method": "r²SCAN", "program": "dft", "energy_above_hull_meV_per_atom": 12, "magnetic_order": "none"}, "notes_on_the_results": {"notes": ["At Ru1, a coarser mesh of k-points changes the quadrupole coupling by 0.01 mm/s.", "At Ru2, a coarser mesh of k-points changes the quadrupole coupling by 0.01 mm/s.", "By Löwdin's projections, Ru1's d orbitals hold 7.43 electrons, and dxy + dx²−y² − (dxz + dyz)/2 − dz² is −0.01, with z along the axis of Vzz; Ru2's d orbitals hold 7.43 electrons, and dxy + dx²−y² − (dxz + dyz)/2 − dz² is −0.01, with z along the axis of Vzz. These counts move charge from anions to cations, so they compare only between sites with like neighbours, and to about 0.03 electron. A positive imbalance makes Vzz more positive, but uneven p orbitals, which aren't counted, often outweigh it."]}, "run_times": {"this_property": ["r²SCAN single point with electric field gradients (10 atoms, 2,166 k-points): 15 s on 16 vCPUs (AMD EPYC).", "r²SCAN single point with electric field gradients (10 atoms, 1,024 k-points): 16 s on 4 vCPUs (AMD EPYC).", "r²SCAN single point (10 atoms, 484 k-points): 13 s on 4 vCPUs (AMD EPYC).", "Together these used 5.9 vCPU-minutes."]}}